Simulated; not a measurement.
{"formula": "Zr3CoBi", "space_group": "P2_1/m", "property": "relaxed structure and formation energy", "method": {"name": "r²SCAN", "program": "our DFT code", "known_error": "On compounds other than oxides and halides in our tests, it missed measured formation enthalpies by 0.06 eV per atom and volumes by 1.6% on average. Its competing phases and elements may have used any of our builds. Put on one zero, their energies agreed within 0.13 meV per atom in nine of ten, but about one magnetic run in fifty ended in another state."}, "notes": ["A learned potential took the relaxation's first steps, and DFT finished it. No distortion of lower symmetry was looked for, except any that an order of spins or orbitals brings, so the crystal may be unstable against one.", "The values with spin–orbit coupling rest on a further run, with no atom moved. All the others leave it out. In our tests on six compounds, our DFT code and VASP differed by 0.01 eV per atom on average in the coupling's effect on the formation energy.", "The hull is built from a list of measured and predicted phases of these elements, in the same method. Most of those were relaxed by a learned potential and then loosely by DFT, which in a few left the potential's cell as it was.", "In our tests the cohesive energies of 22 transition metals missed by 0.4 eV per atom on average, and a compound carries its elements' errors in proportion.", "Without spin–orbit coupling, which lowers free atoms of Tl, Pb, Bi and Po, the cohesive energy is too high.", "The states at the Fermi level are averaged over about 0.1 eV.", "A label such as Zr1 counts that element's sites, in the structure's order.", "The formation energy is relative to ω-Zr (lower in r²SCAN than its usual form), ferromagnetic fcc Co (lower in r²SCAN than its usual form) and rhombohedral Bi.", "Our list of phases has no other structure of this formula, so none was compared.", "r²SCAN puts the magnetic metals Cr, Fe and Co too low in energy beside many of their compounds, so one that has been made can seem unstable, most of all where that element is among its competing phases. In our tests, the formation energies of CoSb, Co₂P, Zr₂Co, HfCo₂, FeGe, FeSi and Cr₃Si lay about 0.1 to 0.2 eV per atom above measured ones, but those of Pt's alloys with Cr or Fe (CrPt₃, FePt, FePt₃ and Fe₃Pt) lay about as far below."], "structure": {"cell": {"a": 7.619, "b": 3.992, "c": 7.798, "beta": 116.4}, "sites": [["Zr", "2e", 0.034, 0.25, 0.2163], ["Zr", "2e", 0.32, 0.25, 0.9061], ["Zr", "2e", 0.6865, 0.25, 0.4156], ["Co", "2e", 0.0707, 0.25, 0.5813], ["Bi", "2e", 0.6704, 0.25, 0.801]], "relaxed_in": "r²SCAN", "before_relaxation": {"source": "a calculated one from the Alexandria database", "space_group": "P2_1/m", "cell": {"a": 7.644, "b": 3.994, "c": 7.858, "beta": 116.14}, "sites": [["Zr", "2e", 0.0316, 0.25, 0.2149], ["Zr", "2e", 0.321, 0.25, 0.9083], ["Zr", "2e", 0.6853, 0.25, 0.4151], ["Co", "2e", 0.0686, 0.25, 0.5809], ["Bi", "2e", 0.6701, 0.25, 0.7997]]}}, "values": {"formation_energy_eV_per_atom": -0.336, "energy_above_hull_meV_per_atom": 56, "cohesive_energy_eV_per_atom": 5.15, "band_gap_eV": 0.0, "states_at_fermi_level_per_eV_per_atom": 0.72, "unenhanced_sommerfeld_coefficient_mJ_per_K2_per_mol_of_atoms": 1.69, "density_g_per_cm3": 8.47, "volume_Å3_per_atom": 21.24, "magnetic_order": "none", "formation_energy_with_spin_orbit_eV_per_atom": -0.319, "band_gap_with_spin_orbit_eV": 0.0, "states_at_fermi_level_with_spin_orbit_per_eV_per_atom": 0.73, "dimensions_of_bonding": 3, "is_polar": false, "nearest_neighbours_Å": {"Co–Co": 2.35, "Zr–Co": 2.4, "Zr–Bi": 3.01}, "neighbours": {"Zr1": "3 Co (1 at 2.73 and 2 at 2.87 Å), 3 Bi (2 at 3.06 and 1 at 3.19 Å) and 7 Zr at 3.14 to 3.75 Å", "Zr2": "1 Co at 2.40 Å, 3 Bi (2 at 3.01 and 1 at 3.12 Å) and 7 Zr (6 at 3.14 to 3.19 and 1 at 3.70 Å)", "Zr3": "3 Co (1 at 2.62 and 2 at 2.71 Å), 3 Bi (1 at 3.06 and 2 at 3.19 Å) and 6 Zr at 3.19 to 3.70 Å", "Co": "2 Co at 2.35 Å and 7 Zr at 2.40 to 2.87 Å", "Bi": "9 Zr at 3.01 to 3.19 Å"}, "shortest_distances_of_other_pairs_Å": {"Bi–Bi": 3.99}, "lowest_mixture_of_other_formulas": [{"formula": "Zr6CoBi2", "space_group": "P-62m", "share_of_atoms": 0.514, "formation_energy_eV_per_atom": -0.396, "structure_is_from": "the Materials Project"}, {"formula": "Zr5CoBi3", "space_group": "P6_3/mcm", "share_of_atoms": 0.257, "formation_energy_eV_per_atom": -0.45, "structure_is_by_analogy": true}, {"formula": "ZrCo", "space_group": "Pm-3m", "share_of_atoms": 0.229, "formation_energy_eV_per_atom": -0.318, "structure_is_from": "the Materials Project"}], "energy_above_that_mixture_meV_per_atom": 56}, "notes_on_the_results": {"notes": ["No lower state came from starting with parallel or opposed spins."]}, "run_times": {"relaxation_and_ground_state": ["The learned potential PET-OMat, first guess at the structure, which DFT may not use (10 atoms): 12 s on 4 vCPUs (AMD EPYC).", "Our DFT code, r²SCAN single point, 4 runs (10 atoms): from 15 s (144 k-points, light settings) to 40 s (48 k-points, spin-polarised) on 4 vCPUs (Intel Xeon), summing to 87 s.", "Our DFT code, r²SCAN single point, 15 runs: from 7 s (10 atoms, 432 k-points) to 27 s (20 atoms, 72 k-points, spin-polarised, light settings) on 16 vCPUs, summing to 3.3 min.", "Our DFT code, r²SCAN relaxation (10 atoms, 180 k-points, 7 steps): 17 s on 16 vCPUs (Intel Xeon).", "Our DFT code, r²SCAN single point with band energies (10 atoms, 200 k-points, bands at 302 k-points): 9 s on 16 vCPUs (AMD EPYC).", "Our DFT code, r²SCAN single point with density of states (10 atoms, 96 k-points, 768-point k-mesh for the density of states): 24 s on 16 vCPUs (Intel Xeon).", "Our DFT code, r²SCAN+SOC single point with density of states (10 atoms, 96 k-points, 768-point k-mesh for the density of states): 37 s on 16 vCPUs (Intel Xeon).", "Together these used 83 vCPU-minutes."]}}